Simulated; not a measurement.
{"formula": "NdPO4", "space_group": "P2_1/c", "property": "lattice thermal conductivity", "of": {"temperature_K": 600}, "method": {"name": "the phonons' Boltzmann equation with three-phonon, four-phonon and isotope scattering, and wave-like tunnelling between branches, on forces from r²SCAN", "program": "Our DFT code, phono3py 4.13 and FourPhonon 1.3, with our own scripts for the force constants", "known_error": "In our test of r²SCAN near 300 K on 44 crystals that are bonded in three dimensions, it lay typically 13% above single crystals' measured values and 50% above polycrystals', and one in ten was off by a factor of 2."}, "notes": ["The conductivity is a mean over directions, for the perfect lattice as it is at 0 K, whether or not that survives to this temperature.", "The force constants were fitted to the forces in 70 randomly displaced supercells, with Born charges found by perturbation theory in our DFT code with r²SCAN.", "The strongest bonds set the cubic forces' share, which says little of a loosely held atom.", "The carriers' medians are weighted by the heat that each mode carries, and that of the free path needn't be the product of the other two. These medians follow whichever modes still carry the heat, so more scattering can raise them.", "Branches are counted from the lowest at each wavevector.", "The phonons' mesh has 245 wavevectors, and a listed mode's share of the heat is that of all its equivalent wavevectors together. The modes nearest Γ also stand for the longer waves that the mesh misses, so their shares, and those of the lowest frequencies, depend on the mesh.", "Tunnelling between branches is in the conductivity, and is left out of the shares of the heat and of the medians.", "The 4f levels of Nd, which scatter phonons and hold heat in a real crystal, are left out.", "Wavevectors q are in the reciprocal axes of the conventional cell.", "Our tests of these vibrations against measurement had no crystal with a partly filled 4f shell in the core.", "The remaining notes are on the crystal's structure and ground state.", "Nd is calculated as trivalent, with its 4f electrons held in the core, so their moment and levels are left out. Its PAW file is pslibrary's, regenerated with an added f projector that was set by agreement with VASP.", "The gap in r²SCAN is usually too narrow, but the 4f levels that are left out, above all Pr's and Tb's, can really lie inside a wide gap, and make the real one narrower still."], "caution": "The crystal's structure or ground state is in some doubt; see the notes after the results.", "structure": {"cell": {"a": 6.413, "b": 6.984, "c": 8.152, "beta": 126.19}, "sites": [["Nd", "4e", 0.183, 0.1575, 0.2822], ["P", "4e", 0.3097, 0.6622, 0.1969], ["O", "4e", 0.1179, 0.6674, 0.6185], ["O", "4e", 0.1913, 0.5051, 0.2506], ["O", "4e", 0.3359, 0.6044, 0.0275], ["O", "4e", 0.4132, 0.2122, 0.1248]], "relaxed_in": "r²SCAN", "starting_structure": "a measured one from the Crystallography Open Database"}, "values": {"conductivity_W_per_m_K": 2.1, "conductivity_by_axis_W_per_m_K": {"a": 2.4, "b": 2.0, "c": 2.2}, "principal_conductivities_W_per_m_K": [1.8, 2.0, 2.5], "isotopically_pure_conductivity_W_per_m_K": 2.1, "conductivity_in_100_nm_grains_W_per_m_K": 1.8, "conductivity_by_axis_within_one_100_nm_grain_W_per_m_K": {"a": 2.1, "b": 1.7, "c": 2.0}, "frequency_below_which_heat_is_carried_in_100_nm_grains_cm-1": {"50%": 70, "90%": 487}, "percent_of_heat_by_the_lowest_three_branches_in_100_nm_grains": 64, "lattice_thermal_diffusivity_mm2_per_s": 0.71, "isochoric_heat_capacity_MJ_per_m3_K": 2.94, "heat_carriers": {"median_free_path_nm": 9.5, "median_speed_km_per_s": 2.8, "median_lifetime_ps": 3.0, "percent_of_heat_capacity_that_carries_half_the_heat": 0.75}, "frequency_below_which_heat_is_carried_cm-1": {"50%": 64, "90%": 305}, "percent_of_heat_by_frequency_cm-1": {"0 to 100": 73, "100 to 200": 13, "200 to 300": 4, "300 to 400": 1, "400 to 500": 1, "500 to 600": 2, "600 to 700": 2, "over 700": 5}, "percent_of_heat_by_branch": {"1": 28, "2": 22, "3": 20, "4": 3, "5": 2, "6": 1, "7 to 72": 24}, "modes_that_carry_the_most_heat": [{"branch": 3, "at": "q = (0, 1/7, 0)", "equivalent_wavevectors": 2, "frequency_cm-1": 45, "speed_km_per_s": 6.3, "lifetime_ps": 6.9, "percent_of_heat": 2.8}, {"branch": 3, "at": "q = (1/7, 0, 0)", "equivalent_wavevectors": 2, "frequency_cm-1": 56, "speed_km_per_s": 5.9, "lifetime_ps": 5.5, "percent_of_heat": 2.7}, {"branch": 3, "at": "q = (1/7, 1/7, −1/5)", "equivalent_wavevectors": 4, "frequency_cm-1": 70, "speed_km_per_s": 5.7, "lifetime_ps": 3.8, "percent_of_heat": 2.7}, {"branch": 3, "at": "q = (1/7, 1/7, 0)", "equivalent_wavevectors": 4, "frequency_cm-1": 64, "speed_km_per_s": 5.2, "lifetime_ps": 4.3, "percent_of_heat": 2.7}, {"branch": 2, "at": "q = (0, 1/7, 0)", "equivalent_wavevectors": 2, "frequency_cm-1": 24, "speed_km_per_s": 3.5, "lifetime_ps": 19, "percent_of_heat": 2.5}, {"branch": 3, "at": "q = (1/7, 0, −1/5)", "equivalent_wavevectors": 2, "frequency_cm-1": 57, "speed_km_per_s": 6.3, "lifetime_ps": 4.5, "percent_of_heat": 2.5}, {"branch": 1, "at": "q = (0, 1/7, 1/5)", "equivalent_wavevectors": 4, "frequency_cm-1": 35, "speed_km_per_s": 2.8, "lifetime_ps": 13, "percent_of_heat": 2.4}, {"branch": 1, "at": "q = (0, 1/7, 0)", "equivalent_wavevectors": 2, "frequency_cm-1": 19, "speed_km_per_s": 2.7, "lifetime_ps": 31, "percent_of_heat": 2.4}], "heat_capacity_weighted_anharmonic_linewidth_percent_of_frequency": 3.5, "cubic_forces_at_classical_thermal_displacements_percent_of_harmonic": 18, "four_phonon_percent_of_heat_carrying_phonons_scattering": 14, "tunnelling_percent_of_conductivity": 23}, "measured": ["The measured thermal conductivity of the lattice is 4.4 W/(m K), at 323 K, on a polycrystal (quoted by Chong et al., RSC Advances, 2024).", "Defects scatter too, so a real sample's value tends to lie below a perfect crystal's."], "ground_state": {"method": "r²SCAN", "program": "our DFT code", "energy_above_hull_meV_per_atom": 0, "magnetic_order_without_4f_moments": "none"}, "notes_on_the_results": {"notes": ["The direction of the lowest principal value lies 15° from the normal to a and b.", "The conductivity would be 15% higher without four-phonon scattering, and unchanged in the relaxation-time approximation.", "Our own correction for the longest sound waves, which phono3py's mesh samples poorly, gives 12% of the conductivity.", "The grains' walls are taken to scatter every phonon. The conductivity in grains includes 0.47 W/(m K) of tunnelling, which was calculated again with the walls' scattering added to the modes' widths. The values by axis within one grain include tunnelling.", "Tunnelling isn't calculated again for the mean values without four-phonon scattering and with one isotope of each element, but is held at 0.47 W/(m K).", "By the fitted force constants, the lowest optical mode at Γ is 88 cm⁻¹, with 73% of its kinetic energy on Nd and 23% on O; and the lowest mode of the waves that double the cell, at q = (0, 0, 1/2), is 60 cm⁻¹, moving the atoms mostly along a, with 70% of its kinetic energy on Nd and 22% on O. A mode can be low because its atoms are heavy, so these shares needn't show which atom is held most loosely.", "A separate calculation of its harmonic spectrum, by frozen waves, found no imaginary mode at its own wavevectors.", "The remaining notes are on the crystal's structure and ground state.", "Only estimates put some other structures of this formula higher, so one may still be lower. They rest partly on a stored DFT result in VASP's r²SCAN+D3, shifted by a fit to the scale of our DFT code's r²SCAN, and partly on a structure that a learned potential relaxed, and DFT didn't."]}, "run_times": {"this_property": ["Drawing of randomly displaced supercells: 2 s on 4 vCPUs (AMD EPYC).", "Our DFT code, r²SCAN single point, 62 runs: from 11 s (120 atoms, 2 k-points) to 34 s (120 atoms, 2×2×2 k-mesh) on 16 vCPUs (AMD EPYC), summing to 16 min.", "Our DFT code, r²SCAN single point, 12 runs: from 22 s to 35 s (both of those: 72 atoms, 4 k-points) on 4 vCPUs (AMD EPYC), summing to 5.2 min.", "Our DFT code, r²SCAN DFPT permittivity and Born charges with their ground state (24 atoms, 36 k-points): 89 s on 16 vCPUs (AMD EPYC).", "phono3py and FourPhonon, phonon Boltzmann transport with three-phonon scattering and randomly sampled four-phonon processes, after a fit of force constants to given forces (24 atoms, 245 three-phonon q-points): 7.5 min on 16 vCPUs (AMD EPYC).", "Together these used 7.1 vCPU-hours."]}}